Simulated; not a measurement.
{"formula": "Na4LiCe3Se8", "space_group": "R-3m", "property": "magnetic ground state among collinear orders", "method": {"name": "r²SCAN+rVV10", "program": "dft", "known_error": "On compounds of Ce, Yb and the actinides in our tests, it told rightly whether a magnet has a net moment or is an antiferromagnet in 29 of 41, and gave moments to 30 of 43 that have no magnetic order. Its competing phases and elements may have used any of our builds. Put on one zero, their energies agreed within 0.13 meV per atom in nine of ten, but about one magnetic run in fifty ended in another state."}, "notes": ["The moments are spins alone, and a site's is that within a sphere whose radius is about 0.4 of its atom's shortest bond.", "The polarisation is averaged over about 0.1 eV.", "r²SCAN leaves the 4f electron of trivalent Ce at the Fermi level, which can make an insulator a metal. A partly filled 4f shell has several states in r²SCAN, and a calculation can end in one that is up to 0.1 eV per atom above the lowest.", "r²SCAN+rVV10 can give a metal moments that are too large, or that the real one lacks, and can choose the wrong order.", "The moment on Ce is the spin alone, without the orbital moment, which opposes the spin and is usually larger."], "caution": "Some of these results are doubtful; see the notes after them.", "values": {"magnetic_order": "ferromagnetic", "kind_of_order_is_decided_in_this_method": false, "net_moment_μB_per_formula_unit": 1.0, "magnetisation_T": 0.028, "site_moments_μB": {"Ce": 0.41}, "spin_polarisation_at_fermi_level_percent": 100, "whole_band_gap_of_the_insulating_spin_eV": 1.44, "list_of_orders": [{"order": "spins opposed in none of the Ce–Ce pairs at 4.18 Å, all at 7.20 Å and none at 7.25 Å", "energy_meV_per_magnetic_atom": -0.1}, {"order": "parallel spins", "energy_meV_per_magnetic_atom": 0}, {"order": "spins opposed in 2/3 of the Ce–Ce pairs at 4.18 Å, 1/3 at 7.20 Å and 1/3 at 7.25 Å", "energy_meV_per_magnetic_atom": 2.4}, {"order": "spins opposed in 2/3 of the Ce–Ce pairs at 4.18 Å, 2/3 at 7.20 Å and 1/3 at 7.25 Å", "energy_meV_per_magnetic_atom": 2.5}]}, "structure": {"cell": {"a": 8.367, "c": 20.356}, "sites": [["Na", "3a", 0, 0, 0], ["Na", "9e", 0.5, 0, 0], ["Li", "3b", 0, 0, 0.5], ["Ce", "9d", 0.5, 0, 0.5], ["Se", "6c", 0, 0, 0.2471], ["Se", "18h", 0.1649, 0.8351, 0.09]], "relaxed_in": "r²SCAN+rVV10", "starting_structure": "a calculated one from the Alexandria database"}, "ground_state": {"method": "r²SCAN+rVV10", "program": "dft", "energy_above_hull_meV_per_atom": 23}, "notes_on_the_results": {"notes": ["By their coarse meshes of k-points, the list's energies can be several meV off.", "The magnetic order is undecided, since the lowest states are too close to rank with confidence. One of them has opposed spins and no net moment, and the values are for another.", "No state is clearly lower than this one, of those found from seven collinear starts. The list's distances and energies, per Ce, are from rougher runs with fewer k-points, on the structure relaxed from parallel spins. With the full k-points, and relaxed only where that promised a gain, the best other state lies 0.1 meV per Ce lower. That is so slight that parallel spins are shown by convention. The list leaves out further states, from +2.5 up.", "The ground state's Fermi level lies less than 0.1 eV above a gap of about 0.6 eV, with 1 electron between them for every 16 atoms, and less than 0.1 eV below a gap of about 0.4 eV, with 2 holes between them for every 16 atoms. It is a half-metal, with its gap in the minority spin."]}}